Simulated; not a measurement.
{"formula": "PtC2N2H8Cl2", "space_group": "P-1", "property": "electric field gradients and quadrupole couplings", "method": {"name": "r²SCAN+rVV10", "program": "dft", "known_error": "In our tests on 74 crystals, 83 quadrupole couplings of various elements lay typically 10% from the measured ones, and within 25% four times in five, though small ones can be far off."}, "notes": ["The gradients are for atoms at rest. Vzz is the tensor's principal value of largest size. A coupling is the size of eQVzz/h, for the isotope's tabulated quadrupole moment Q (Stone, IAEA, INDC(NDS)-0833, 2021). A site's number counts its element's sites in the structure's order.", "Spin–orbit coupling is left out, which can move the gradients at and beside Pt. In our tests it moved some heavy elements' by next to nothing, and Bi's in Bi₂Se₃ by over half.", "Our tests had no ²H, and no ¹⁴N in a molecule. Where water or a CH₃, NH₃ or NH₄ group turns, a measured coupling is an average, and can be far smaller.", "The remaining notes are on the crystal's structure and ground state.", "In a crystal of molecules, the gap in r²SCAN+rVV10 was typically 35 to 45% narrower than by G₀W₀ in our tests."], "caution": "Some of these results are doubtful; see the notes after them.", "values": {"sites": {"N1": {"Vzz_1e21_V_per_m2": -2.92, "asymmetry": 0.84, "isotope": "14N", "quadrupole_coupling_size_MHz": 1.45, "highest_NQR_line_MHz": 1.39}, "N2": {"Vzz_1e21_V_per_m2": -3.04, "asymmetry": 0.67, "isotope": "14N", "quadrupole_coupling_size_MHz": 1.5, "highest_NQR_line_MHz": 1.38}, "H1": {"Vzz_1e21_V_per_m2": 2.65, "asymmetry": 0.06, "isotope": "2H", "quadrupole_coupling_size_MHz": 0.183, "highest_NQR_line_MHz": 0.14}, "H2": {"Vzz_1e21_V_per_m2": 2.66, "asymmetry": 0.07, "isotope": "2H", "quadrupole_coupling_size_MHz": 0.183, "highest_NQR_line_MHz": 0.141}, "H3": {"Vzz_1e21_V_per_m2": 2.63, "asymmetry": 0.05, "isotope": "2H", "quadrupole_coupling_size_MHz": 0.182, "highest_NQR_line_MHz": 0.139}, "H4": {"Vzz_1e21_V_per_m2": 2.71, "asymmetry": 0.06, "isotope": "2H", "quadrupole_coupling_size_MHz": 0.187, "highest_NQR_line_MHz": 0.143}, "H5": {"Vzz_1e21_V_per_m2": 3.18, "asymmetry": 0.09, "isotope": "2H", "quadrupole_coupling_size_MHz": 0.22, "highest_NQR_line_MHz": 0.17}, "H6": {"Vzz_1e21_V_per_m2": 3.19, "asymmetry": 0.05, "isotope": "2H", "quadrupole_coupling_size_MHz": 0.221, "highest_NQR_line_MHz": 0.168}, "H7": {"Vzz_1e21_V_per_m2": 3.21, "asymmetry": 0.05, "isotope": "2H", "quadrupole_coupling_size_MHz": 0.222, "highest_NQR_line_MHz": 0.169}, "H8": {"Vzz_1e21_V_per_m2": 3.35, "asymmetry": 0.06, "isotope": "2H", "quadrupole_coupling_size_MHz": 0.232, "highest_NQR_line_MHz": 0.177}, "Pt": {"Vzz_1e21_V_per_m2": null}, "C1": {"Vzz_1e21_V_per_m2": 3.41, "asymmetry": 0.31}, "C2": {"Vzz_1e21_V_per_m2": 3.41, "asymmetry": 0.25}, "Cl1": {"Vzz_1e21_V_per_m2": 17.7, "asymmetry": 0.13, "Vzz_axis": "towards a neighbouring Pt", "isotope": "35Cl", "quadrupole_coupling_size_MHz": 35.0, "highest_NQR_line_MHz": 17.6}, "Cl2": {"Vzz_1e21_V_per_m2": 16.8, "asymmetry": 0.23, "Vzz_axis": "towards a neighbouring Pt", "isotope": "35Cl", "quadrupole_coupling_size_MHz": 33.2, "highest_NQR_line_MHz": 16.7}}}, "structure": {"cell": {"a": 6.488, "b": 6.724, "c": 7.981, "alpha": 83.32, "beta": 68.45, "gamma": 67.8}, "sites": [["N", "2i", 0.2236, 0.207, 0.1376], ["N", "2i", 0.2539, 0.6915, 0.763], ["H", "2i", 0.024, 0.4593, 0.3291], ["H", "2i", 0.099, 0.9457, 0.6199], ["H", "2i", 0.1723, 0.2145, 0.417], ["H", "2i", 0.2722, 0.7038, 0.4895], ["H", "2i", 0.3201, 0.0466, 0.1388], ["H", "2i", 0.3397, 0.2859, 0.0816], ["H", "2i", 0.3451, 0.5291, 0.7482], ["H", "2i", 0.3684, 0.7663, 0.7531], ["Pt", "2i", 0.0109, 0.2462, 0.9911], ["C", "2i", 0.0726, 0.2856, 0.3266], ["C", "2i", 0.1454, 0.772, 0.6216], ["Cl", "2i", 0.2593, 0.7054, 0.1512], ["Cl", "2i", 0.3349, 0.1648, 0.7207]], "relaxed_in": "r²SCAN+rVV10", "starting_structure": "a measured one from the Crystallography Open Database"}, "ground_state": {"method": "r²SCAN+rVV10", "program": "dft", "energy_above_hull_meV_per_atom": 158, "magnetic_order": "none"}, "notes_on_the_results": {"notes": ["In 10²¹ V/m², Vzz comes out as −7.41 (asymmetry 0.26) at Pt. That isn't given as a value, since it's what is left of large parts that cancel, on which our codes have disagreed.", "By Löwdin's projections, Cl1's p orbital along the axis of Vzz holds 1.65 electrons, and the two across it 1.94 each on average; Cl2's p orbital along the axis of Vzz holds 1.66 electrons, and the two across it 1.94 each on average. These counts move charge from anions to cations, so they compare only between sites with like neighbours, and to about 0.03 electron. In our tests such counts followed large changes of a gradient, but not always those of about 10%.", "Where the asymmetry is near 1, Vzz's sign and axis say little.", "The remaining notes are on the crystal's structure and ground state.", "Its volume ends 5% smaller than in the measured structure from which it began. The calculation leaves out thermal and zero-point expansion."]}, "run_times": {"this_property": ["r²SCAN+rVV10 single point with electric field gradients (30 atoms, 140 k-points): 20 s on 16 vCPUs (Intel Xeon).", "r²SCAN+rVV10 single point (30 atoms, 140 k-points): 28 s on 16 vCPUs (Intel Xeon).", "Together these used 13 vCPU-minutes."]}}